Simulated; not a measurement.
{"formula": "Co3Ga2Ge", "space_group": "Cmmm", "property": "electric field gradients and quadrupole couplings", "method": {"name": "r²SCAN", "program": "dft", "known_error": "In our tests on 74 crystals, none a known magnet or with a U, 83 quadrupole couplings lay typically 10% from the measured ones, but small ones can be far off, and in four salts with nearly degenerate d orbitals Fe's Mössbauer splittings were mostly 1.6 to 3 times too large."}, "notes": ["The gradients are for atoms at rest. Vzz is the tensor's principal value of largest size. A coupling is the size of eQVzz/h, for the isotope's tabulated quadrupole moment Q (Stone, IAEA, INDC(NDS)-0833, 2021). A site's number counts its element's sites in the structure's order.", "The gradients are those of the magnetic state, whose order, uneven filling of the orbitals or slight distortion can give a site a gradient or an asymmetry that the structure's symmetry forbids. Where it makes a site's atoms differ, the largest is given. An NQR line leaves out the hyperfine field of that order, which would split it.", "The remaining notes are on the crystal's structure and ground state.", "r²SCAN puts the magnetic metals Cr, Fe and Co too low in energy beside many of their compounds, so one that has been made can seem unstable, most of all where that element is among its competing phases.", "r²SCAN can give a metal moments that are too large, or that the real one lacks, and can choose the wrong order."], "caution": "Some of these results are doubtful; see the notes after them.", "structure": {"cell": {"a": 4.045, "b": 12.151, "c": 2.857}, "sites": [["Co", "2a", 0, 0, 0], ["Co", "4i", 0, 0.3396, 0], ["Ga", "4j", 0, 0.1706, 0.5], ["Ge", "2c", 0.5, 0, 0.5]], "relaxed_in": "r²SCAN", "starting_structure": "a calculated one from the Alexandria database"}, "values": {"sites": {"Co1": {"Vzz_1e21_V_per_m2": -1.36, "asymmetry": 0.57, "isotope": "59Co", "quadrupole_coupling_size_MHz": 13.8, "highest_NQR_line_MHz": 2.86}, "Co2": {"Vzz_1e21_V_per_m2": 0.79, "asymmetry": 0.89, "isotope": "59Co", "quadrupole_coupling_size_MHz": 8.03, "highest_NQR_line_MHz": 1.57}, "Ga": {"Vzz_1e21_V_per_m2": 0.95, "asymmetry": 0.56, "Vzz_axis": "along b", "isotope": "69Ga", "quadrupole_coupling_size_MHz": 3.93, "highest_NQR_line_MHz": 2.07}, "Ge": {"Vzz_1e21_V_per_m2": -2.5, "asymmetry": 0.41, "isotope": "73Ge", "quadrupole_coupling_size_MHz": 11.9, "highest_NQR_line_MHz": 1.95}}}, "ground_state": {"method": "r²SCAN", "program": "dft", "energy_above_hull_meV_per_atom": 56, "magnetic_order": "ferromagnetic"}, "notes_on_the_results": {"notes": ["By Löwdin's projections, Ga's p orbital along the axis of Vzz holds 0.81 electrons, and the two across it 0.82 each on average. These counts move charge from anions to cations, so they compare only between sites with like neighbours, and to about 0.03 electron. In our tests an imbalance of under 0.2 electron followed the gradient poorly.", "At Co1, Co2 and Ge, a coarser mesh of k-points may change the gradient by up to a quarter, or by 0.04 × 10²¹ V/m² where it is small.", "Where the asymmetry is near 1, Vzz's sign and axis say little."]}, "run_times": {"this_property": ["r²SCAN single point with electric field gradients, 2 runs (6 atoms, spin-polarised): 47 s (2,688 k-points) and 88 s (5,700 k-points) on 16 vCPUs (AMD EPYC).", "r²SCAN single point (6 atoms, 1,152 k-points, spin-polarised): 98 s on 4 vCPUs (AMD EPYC).", "Together these used 43 vCPU-minutes."]}}